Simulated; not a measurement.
{"formula": "C12H6N4", "space_group": "P-1", "property": "orbital make-up of the electronic states", "method": {"name": "r²SCAN+rVV10, with Löwdin's projections of the states", "program": "our DFT code", "known_error": "In our tests on 61 crystals, our DFT code and VASP agreed within 0.05 eV on a centre and 1 point on a share nine times in ten, but another choice of orbitals often changes a share by 10 to 60% of itself, and typically moves a centre by 0.1 eV, or by 0.3 for an early metal's d and 0.7 for a metal's p."}, "notes": ["Our DFT code projects the states on free atoms' orbitals, made orthogonal by Löwdin's method, and our own script averages over energy, so counts and shares are approximate.", "A shell's centre is the mean energy of the middle 80% of its filled states, over all its element's atoms, and its marks are the means around their 10% and 90% points. Its count includes its share of the bonds, so a formally empty shell has one too.", "What a shell has below the lowest energy that is counted, as in the 2s bands of N, O and F, is left out, so its count can be short.", "Energies are from the valence-band top, and states are counted down to −12 eV. A shell may have gaps between its marks, so its centre is a mean and needn't be a level. Weight in a distant band can pull a mark far out, and the centre too.", "The shares of the highest filled and the lowest empty state are means over any states that are degenerate with them. Those within 0.3 eV can differ, since a flatter band nearby can outweigh that state.", "The rest of the states lies in shells that aren't named, such as most elements' outer s, or in no orbital, as between the atoms.", "The remaining notes are on the crystal's structure and ground state.", "In a crystal of molecules, the gap in r²SCAN+rVV10 was typically 35 to 45% narrower than by G₀W₀ in our tests."], "values": {"filled_shells": {"C 2p": {"electrons_per_atom": 2.7, "centre_eV": -4.78, "lower_mark_eV": -9.7, "upper_mark_eV": -1.0}, "H 1s": {"electrons_per_atom": 0.7, "centre_eV": -5.7, "lower_mark_eV": -9.9, "upper_mark_eV": -3.0}, "N 2p": {"electrons_per_atom": 3.6, "centre_eV": -2.79, "lower_mark_eV": -7.2, "upper_mark_eV": -0.4}}, "shares_within_0.3_eV_of_the_valence_band_top_percent": {"C 2p": 52, "N 2p": 39, "H 1s": 2, "the rest": 7}, "shares_within_0.3_eV_of_the_conduction_band_bottom_percent": {"C 2p": 72, "N 2p": 25, "the rest": 3}, "shares_of_the_highest_filled_state_percent": {"C 2p": 78, "N 2p": 21, "the rest": 1}, "shares_of_the_lowest_empty_state_percent": {"C 2p": 72, "N 2p": 26, "the rest": 2}}, "structure": {"cell": {"a": 3.67, "b": 5.735, "c": 10.878, "alpha": 94.48, "beta": 95.38, "gamma": 94.54}, "sites": [["C", "2i", 0.0288, 0.3321, 0.2359], ["C", "2i", 0.0267, 0.9619, 0.9353], ["C", "2i", 0.0822, 0.268, 0.1143], ["C", "2i", 0.133, 0.8366, 0.6954], ["C", "2i", 0.2012, 0.7823, 0.5706], ["C", "2i", 0.2342, 0.0634, 0.7527], ["H", "2i", 0.111, 0.5074, 0.2788], ["H", "2i", 0.2091, 0.3919, 0.0578], ["H", "2i", 0.361, 0.1954, 0.7003], ["N", "2i", 0.1828, 0.1243, 0.8692], ["N", "2i", 0.2636, 0.7401, 0.4695]], "relaxed_in": "r²SCAN+rVV10", "starting_structure": "a measured one from the Crystallography Open Database"}, "ground_state": {"method": "r²SCAN+rVV10", "program": "our DFT code", "energy_above_hull_meV_per_atom": 293, "magnetic_order": "none"}, "notes_on_the_results": {"notes": ["The remaining notes are on the crystal's structure and ground state.", "Its volume ends 5% smaller than in the measured structure from which it began. The calculation leaves out thermal and zero-point expansion."]}, "run_times": {"this_property": ["Our DFT code, r²SCAN+rVV10 single point with density of states (22 atoms, 105 k-points, 900-point k-mesh for the density of states): 35 s on 16 vCPUs (AMD EPYC)."]}}